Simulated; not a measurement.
{"series": "dissociative adsorption, as the reaction changes (crystal: Si; face: (001)-2×1 in a cell of four dimers; cover of the other sites: none; at whichever two nearby dimer atoms give the lowest path (bare Si and bare Si))", "what_changes": "the reaction", "about": "These values are gathered from the members' own records, and the series may have further members that aren't given here. A pair of members is compared in the methods that have both. The methods disagree on it if two put it in opposite orders, each by more than any stated margin, and it's otherwise too close to tell if one is within that margin. Signs are counted likewise. A percentage is null where the mean size is within the margin. Agreement between methods doesn't show that they're right.", "quantities": [{"quantity": "the barrier from the lowest earlier minimum on the surface to the saddle, in eV", "methods_and_checks": ["Plane-wave PAW DFT on slabs in the DFT code, with no zero-point terms. A learned potential proposed the structures, r²SCAN+rVV10 converged them, and any other method is a single point on those. This sort of step missed our check against measurements. Against 3 measured activation energies of hydrides' and HCl's sticking on Si(001) and Ge(001), with zero-point terms added and the lowest of our mechanisms for each, r²SCAN+rVV10 was off by 0.33 eV on average (98% of their mean size), and too low in each. On the same structures the error was 0.26 eV (77%) in HSE06-D3(BJ), 0.21 eV (62%) in rev-vdW-DF2, 0.19 eV (57%) in RPBE. An apparent activation energy of sticking is only a rough measure of the saddle's energy from the gas. RPBE has no dispersion term, so can put a state that dispersion binds, as it does a large adsorbed molecule, far too high. The methods' agreement is therefore also counted without it."], "members": [{"member": "Ge₂H₆(g) → GeH₃* + GeH₃*", "note": "Its own record lists a doubt.", "r²SCAN+rVV10": 0.61, "HSE06-D3(BJ)": 0.57, "rev-vdW-DF2": 0.58, "RPBE": 0.71}, {"member": "SiHCl₃(g) → SiHCl₂* + Cl*", "r²SCAN+rVV10": 0.14, "HSE06-D3(BJ)": 0.1, "rev-vdW-DF2": 0.16, "RPBE": 0.23}, {"member": "SiH₂Cl₂(g) → SiH₂Cl* + Cl*", "note": "A path with no barrier was found."}, {"member": "Si₂H₆(g) → SiH₃* + SiH₃*", "note": "Its own record lists a doubt.", "r²SCAN+rVV10": 0.49, "HSE06-D3(BJ)": 0.43, "rev-vdW-DF2": 0.46, "RPBE": 0.56}], "agreement": {"margin": 0.03, "all methods but RPBE": {"on_each_member's_sign": {"agree": 3, "disagree": 0}, "on_each_pair's_order": {"agree": 3, "disagree": 0}}, "all methods": {"on_each_member's_sign": {"agree": 3, "disagree": 0}, "on_each_pair's_order": {"agree": 3, "disagree": 0}}, "HSE06-D3(BJ) against r²SCAN+rVV10": {"on_each_member's_sign": {"agree": 3, "disagree": 0}, "on_each_pair's_order": {"agree": 3, "disagree": 0}, "mean_difference": -0.0467, "mean_absolute_difference_as_percent_of_the_mean_size": 11.3, "mean_absolute_difference_in_changes_between_members_as_percent_of_their_mean_size": 4.3}, "rev-vdW-DF2 against r²SCAN+rVV10": {"on_each_member's_sign": {"agree": 3, "disagree": 0}, "on_each_pair's_order": {"agree": 3, "disagree": 0}, "mean_difference": -0.0133, "mean_absolute_difference_as_percent_of_the_mean_size": 6.5, "mean_absolute_difference_in_changes_between_members_as_percent_of_their_mean_size": 10.6}, "RPBE against r²SCAN+rVV10": {"on_each_member's_sign": {"agree": 3, "disagree": 0}, "on_each_pair's_order": {"agree": 3, "disagree": 0}, "mean_difference": 0.0867, "mean_absolute_difference_as_percent_of_the_mean_size": 21.0, "mean_absolute_difference_in_changes_between_members_as_percent_of_their_mean_size": 6.4}}}, {"quantity": "the largest rise on the whole way from the reactants to the products, any desorption included, in eV", "methods_and_checks": ["Plane-wave PAW DFT on slabs in the DFT code, with no zero-point terms. A learned potential proposed the structures, r²SCAN+rVV10 converged them, and any other method is a single point on those. This sort of step missed our check against measurements. Against 3 measured activation energies of hydrides' and HCl's sticking on Si(001) and Ge(001), with zero-point terms added and the lowest of our mechanisms for each, r²SCAN+rVV10 was off by 0.33 eV on average (98% of their mean size), and too low in each. On the same structures the error was 0.26 eV (77%) in HSE06-D3(BJ), 0.21 eV (62%) in rev-vdW-DF2, 0.19 eV (57%) in RPBE. An apparent activation energy of sticking is only a rough measure of the saddle's energy from the gas. RPBE has no dispersion term, so can put a state that dispersion binds, as it does a large adsorbed molecule, far too high. The methods' agreement is therefore also counted without it."], "members": [{"member": "Ge₂H₆(g) → GeH₃* + GeH₃*", "note": "Its own record lists a doubt.", "r²SCAN+rVV10": 0.61, "HSE06-D3(BJ)": 0.57, "rev-vdW-DF2": 0.58, "RPBE": 0.78}, {"member": "SiHCl₃(g) → SiHCl₂* + Cl*", "r²SCAN+rVV10": 0.14, "HSE06-D3(BJ)": 0.1, "rev-vdW-DF2": 0.16, "RPBE": 0.38}, {"member": "SiH₂Cl₂(g) → SiH₂Cl* + Cl*", "note": "A path with no barrier was found. The rise from the adsorbed complex is unknown."}, {"member": "Si₂H₆(g) → SiH₃* + SiH₃*", "note": "Its own record lists a doubt.", "r²SCAN+rVV10": 0.49, "HSE06-D3(BJ)": 0.43, "rev-vdW-DF2": 0.46, "RPBE": 0.7}], "agreement": {"margin": 0.03, "all methods but RPBE": {"on_each_member's_sign": {"agree": 3, "disagree": 0}, "on_each_pair's_order": {"agree": 3, "disagree": 0}}, "all methods": {"on_each_member's_sign": {"agree": 3, "disagree": 0}, "on_each_pair's_order": {"agree": 3, "disagree": 0}}, "HSE06-D3(BJ) against r²SCAN+rVV10": {"on_each_member's_sign": {"agree": 3, "disagree": 0}, "on_each_pair's_order": {"agree": 3, "disagree": 0}, "mean_difference": -0.0467, "mean_absolute_difference_as_percent_of_the_mean_size": 11.3, "mean_absolute_difference_in_changes_between_members_as_percent_of_their_mean_size": 4.3}, "rev-vdW-DF2 against r²SCAN+rVV10": {"on_each_member's_sign": {"agree": 3, "disagree": 0}, "on_each_pair's_order": {"agree": 3, "disagree": 0}, "mean_difference": -0.0133, "mean_absolute_difference_as_percent_of_the_mean_size": 6.5, "mean_absolute_difference_in_changes_between_members_as_percent_of_their_mean_size": 10.6}, "RPBE against r²SCAN+rVV10": {"on_each_member's_sign": {"agree": 3, "disagree": 0}, "on_each_pair's_order": {"agree": 3, "disagree": 0}, "mean_difference": 0.207, "mean_absolute_difference_as_percent_of_the_mean_size": 50.0, "mean_absolute_difference_in_changes_between_members_as_percent_of_their_mean_size": 14.9}}}, {"quantity": "the saddle's energy from the gas, in eV", "methods_and_checks": ["Plane-wave PAW DFT on slabs in the DFT code, with no zero-point terms. A learned potential proposed the structures, r²SCAN+rVV10 converged them, and any other method is a single point on those. This sort of step missed our check against measurements. Against 3 measured activation energies of hydrides' and HCl's sticking on Si(001) and Ge(001), with zero-point terms added and the lowest of our mechanisms for each, r²SCAN+rVV10 was off by 0.33 eV on average (98% of their mean size), and too low in each. On the same structures the error was 0.26 eV (77%) in HSE06-D3(BJ), 0.21 eV (62%) in rev-vdW-DF2, 0.19 eV (57%) in RPBE. An apparent activation energy of sticking is only a rough measure of the saddle's energy from the gas. RPBE has no dispersion term, so can put a state that dispersion binds, as it does a large adsorbed molecule, far too high. The methods' agreement is therefore also counted without it."], "members": [{"member": "Ge₂H₆(g) → GeH₃* + GeH₃*", "note": "Its own record lists a doubt.", "r²SCAN+rVV10": -0.1, "HSE06-D3(BJ)": -0.34, "rev-vdW-DF2": -0.09, "RPBE": 0.78}, {"member": "SiHCl₃(g) → SiHCl₂* + Cl*", "r²SCAN+rVV10": -0.26, "HSE06-D3(BJ)": -0.44, "rev-vdW-DF2": -0.24, "RPBE": 0.38}, {"member": "SiH₂Cl₂(g) → SiH₂Cl* + Cl*", "note": "A path with no barrier was found."}, {"member": "Si₂H₆(g) → SiH₃* + SiH₃*", "note": "Its own record lists a doubt.", "r²SCAN+rVV10": -0.14, "HSE06-D3(BJ)": -0.4, "rev-vdW-DF2": -0.14, "RPBE": 0.7}], "agreement": {"margin": 0.03, "all methods but RPBE": {"on_each_member's_sign": {"agree": 3, "disagree": 0}, "on_each_pair's_order": {"agree": 3, "disagree": 0}}, "all methods": {"on_each_member's_sign": {"agree": 0, "disagree": 3}, "on_each_pair's_order": {"agree": 3, "disagree": 0}}, "HSE06-D3(BJ) against r²SCAN+rVV10": {"on_each_member's_sign": {"agree": 3, "disagree": 0}, "on_each_pair's_order": {"agree": 3, "disagree": 0}, "mean_difference": -0.227, "mean_absolute_difference_as_percent_of_the_mean_size": 136.0, "mean_absolute_difference_in_changes_between_members_as_percent_of_their_mean_size": 50.0}, "rev-vdW-DF2 against r²SCAN+rVV10": {"on_each_member's_sign": {"agree": 3, "disagree": 0}, "on_each_pair's_order": {"agree": 3, "disagree": 0}, "mean_difference": 0.01, "mean_absolute_difference_as_percent_of_the_mean_size": 6.0, "mean_absolute_difference_in_changes_between_members_as_percent_of_their_mean_size": 12.5}, "RPBE against r²SCAN+rVV10": {"on_each_member's_sign": {"agree": 0, "disagree": 3}, "on_each_pair's_order": {"agree": 3, "disagree": 0}, "mean_difference": 0.787, "mean_absolute_difference_as_percent_of_the_mean_size": 472.0, "mean_absolute_difference_in_changes_between_members_as_percent_of_their_mean_size": 150.0}}}, {"quantity": "the adsorption energy, in eV", "methods_and_checks": ["Plane-wave PAW DFT on slabs in the DFT code, with no zero-point terms. A learned potential proposed the structures, r²SCAN+rVV10 converged them, and any other method is a single point on those. This sort of step missed our check against measurements. Against 3 measured activation energies of hydrides' and HCl's sticking on Si(001) and Ge(001), with zero-point terms added and the lowest of our mechanisms for each, r²SCAN+rVV10 was off by 0.33 eV on average (98% of their mean size), and too low in each. On the same structures the error was 0.26 eV (77%) in HSE06-D3(BJ), 0.21 eV (62%) in rev-vdW-DF2, 0.19 eV (57%) in RPBE. An apparent activation energy of sticking is only a rough measure of the saddle's energy from the gas. RPBE has no dispersion term, so can put a state that dispersion binds, as it does a large adsorbed molecule, far too high. The methods' agreement is therefore also counted without it."], "members": [{"member": "Ge₂H₆(g) → GeH₃* + GeH₃*", "note": "Its own record lists a doubt.", "r²SCAN+rVV10": -0.71, "HSE06-D3(BJ)": -0.92, "rev-vdW-DF2": -0.67, "RPBE": 0.07}, {"member": "SiHCl₃(g) → SiHCl₂* + Cl*", "r²SCAN+rVV10": -0.4, "HSE06-D3(BJ)": -0.54, "rev-vdW-DF2": -0.39, "RPBE": 0.15}, {"member": "SiH₂Cl₂(g) → SiH₂Cl* + Cl*", "note": "Its own record lists a doubt.", "r²SCAN+rVV10": -0.45, "HSE06-D3(BJ)": -0.59, "rev-vdW-DF2": -0.43, "RPBE": 0.1}, {"member": "Si₂H₆(g) → SiH₃* + SiH₃*", "note": "Its own record lists a doubt.", "r²SCAN+rVV10": -0.63, "HSE06-D3(BJ)": -0.83, "rev-vdW-DF2": -0.6, "RPBE": 0.14}], "agreement": {"margin": 0.03, "all methods but RPBE": {"on_each_member's_sign": {"agree": 4, "disagree": 0}, "on_each_pair's_order": {"agree": 6, "disagree": 0}}, "all methods": {"on_each_member's_sign": {"agree": 0, "disagree": 4}, "on_each_pair's_order": {"agree": 3, "disagree": 1, "too_close_to_tell": 2}}, "HSE06-D3(BJ) against r²SCAN+rVV10": {"on_each_member's_sign": {"agree": 4, "disagree": 0}, "on_each_pair's_order": {"agree": 6, "disagree": 0}, "mean_difference": -0.172, "mean_absolute_difference_as_percent_of_the_mean_size": 31.5, "mean_absolute_difference_in_changes_between_members_as_percent_of_their_mean_size": 24.3}, "rev-vdW-DF2 against r²SCAN+rVV10": {"on_each_member's_sign": {"agree": 4, "disagree": 0}, "on_each_pair's_order": {"agree": 6, "disagree": 0}, "mean_difference": 0.025, "mean_absolute_difference_as_percent_of_the_mean_size": 4.6, "mean_absolute_difference_in_changes_between_members_as_percent_of_their_mean_size": 9.0}, "RPBE against r²SCAN+rVV10": {"on_each_member's_sign": {"agree": 0, "disagree": 4}, "on_each_pair's_order": {"agree": 3, "disagree": 1, "too_close_to_tell": 2}, "mean_difference": 0.663, "mean_absolute_difference_as_percent_of_the_mean_size": 121.0, "mean_absolute_difference_in_changes_between_members_as_percent_of_their_mean_size": 82.0}}}, {"quantity": "the reaction energy, in eV", "methods_and_checks": ["Plane-wave PAW DFT on slabs in the DFT code, with no zero-point terms. A learned potential proposed the structures, r²SCAN+rVV10 converged them, and any other method is a single point on those. This sort of step missed our check against measurements. Against 3 measured activation energies of hydrides' and HCl's sticking on Si(001) and Ge(001), with zero-point terms added and the lowest of our mechanisms for each, r²SCAN+rVV10 was off by 0.33 eV on average (98% of their mean size), and too low in each. On the same structures the error was 0.26 eV (77%) in HSE06-D3(BJ), 0.21 eV (62%) in rev-vdW-DF2, 0.19 eV (57%) in RPBE. An apparent activation energy of sticking is only a rough measure of the saddle's energy from the gas. RPBE has no dispersion term, so can put a state that dispersion binds, as it does a large adsorbed molecule, far too high. The methods' agreement is therefore also counted without it."], "members": [{"member": "Ge₂H₆(g) → GeH₃* + GeH₃*", "note": "Its own record lists a doubt.", "r²SCAN+rVV10": -2.58, "HSE06-D3(BJ)": -2.76, "rev-vdW-DF2": -2.37, "RPBE": -1.76}, {"member": "SiHCl₃(g) → SiHCl₂* + Cl*", "r²SCAN+rVV10": -2.45, "HSE06-D3(BJ)": -2.66, "rev-vdW-DF2": -2.3, "RPBE": -1.52}, {"member": "SiH₂Cl₂(g) → SiH₂Cl* + Cl*", "note": "Its own record lists a doubt.", "r²SCAN+rVV10": -2.38, "HSE06-D3(BJ)": -2.54, "rev-vdW-DF2": -2.21, "RPBE": -1.55}, {"member": "Si₂H₆(g) → SiH₃* + SiH₃*", "note": "Its own record lists a doubt.", "r²SCAN+rVV10": -2.58, "HSE06-D3(BJ)": -2.74, "rev-vdW-DF2": -2.37, "RPBE": -1.77}], "agreement": {"margin": 0.03, "all methods but RPBE": {"on_each_member's_sign": {"agree": 4, "disagree": 0}, "on_each_pair's_order": {"agree": 5, "disagree": 0, "too_close_to_tell": 1}}, "all methods": {"on_each_member's_sign": {"agree": 4, "disagree": 0}, "on_each_pair's_order": {"agree": 4, "disagree": 0, "too_close_to_tell": 2}}, "HSE06-D3(BJ) against r²SCAN+rVV10": {"on_each_member's_sign": {"agree": 4, "disagree": 0}, "on_each_pair's_order": {"agree": 5, "disagree": 0, "too_close_to_tell": 1}, "mean_difference": -0.177, "mean_absolute_difference_as_percent_of_the_mean_size": 7.1, "mean_absolute_difference_in_changes_between_members_as_percent_of_their_mean_size": 23.3}, "rev-vdW-DF2 against r²SCAN+rVV10": {"on_each_member's_sign": {"agree": 4, "disagree": 0}, "on_each_pair's_order": {"agree": 5, "disagree": 0, "too_close_to_tell": 1}, "mean_difference": 0.185, "mean_absolute_difference_as_percent_of_the_mean_size": 7.4, "mean_absolute_difference_in_changes_between_members_as_percent_of_their_mean_size": 30.1}, "RPBE against r²SCAN+rVV10": {"on_each_member's_sign": {"agree": 4, "disagree": 0}, "on_each_pair's_order": {"agree": 4, "disagree": 0, "too_close_to_tell": 2}, "mean_difference": 0.848, "mean_absolute_difference_as_percent_of_the_mean_size": 33.9, "mean_absolute_difference_in_changes_between_members_as_percent_of_their_mean_size": 50.7}}}]}